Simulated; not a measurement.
{"formula": "Cs3TeSe", "space_group": "P-6", "property": "band gap under pressure", "method": {"name": "r²SCAN+rVV10, from cells of slightly less and more volume with the shape and atoms relaxed, at 0 K", "program": "dft", "known_error": "In our tests of r²SCAN on nine mostly stiff crystals without moments, the gap's dE/d ln V was on average 1.0 eV from the measured one and its dE/dP 7 meV per GPa, though a soft crystal's error per GPa can be many times that."}, "notes": ["The slopes leave out spin–orbit coupling, which can change them.", "The remaining notes are on the crystal's structure and ground state.", "The gap in r²SCAN+rVV10 is typically 20 to 30% too narrow, by our tests."], "caution": "Some of these results are doubtful; see the notes after them.", "values": {"gap_slope_with_pressure_meV_per_GPa": -83.6, "gap_slope_with_log_volume_eV": 1.21, "least_direct_gap_slope_with_log_volume_eV": 0.93, "hydrostatic_bulk_modulus_GPa": 14.5}, "structure": {"cell": {"a": 9.563, "c": 5.915}, "sites": [["Cs", "3j", 0.0379, 0.4236, 0], ["Cs", "3k", 0.2806, 0.2441, 0.5], ["Te", "1a", 0, 0, 0], ["Te", "1d", "1/3", "2/3", 0.5], ["Se", "2i", "2/3", "1/3", 0.2966]], "relaxed_in": "r²SCAN+rVV10", "starting_structure": "a calculated one from the Alexandria database"}, "ground_state": {"method": "r²SCAN+rVV10", "program": "dft", "energy_above_hull_meV_per_atom": 0, "band_gap_eV": 1.34, "band_gap_with_spin_orbit_eV": 1.28, "magnetic_order": "none"}, "notes_on_the_results": {"notes": ["With 2% less and more volume (steps of 0.02 in ln V), and the shape and atoms relaxed, the pressure changes by +0.30 and −0.28 GPa, which is a bulk modulus of 14.5 GPa. Each 1% of volume changes a by 0.34% and c by 0.32%.", "The r²SCAN+rVV10 gap changes by −25 meV when squeezed and by +23 meV when stretched, so dE/d ln V is 1.21 eV and dE/dP is −83.6 meV per GPa.", "The least direct gap changes by −20 meV when squeezed and by +18 meV when stretched, so its dE/d ln V is 0.93 eV and its dE/dP is −64.4 meV per GPa.", "A slope of under 1 eV in the volume is within the method's error, so even its sign is unsure."]}, "run_times": {"this_property": ["r²SCAN+rVV10 relaxation in a fixed cell, 5 runs (10 atoms, 112 k-points): from 8 s (1 step) to 27 s (4 steps) on 16 vCPUs (Intel Xeon), summing to 76 s.", "r²SCAN+rVV10 single point with band energies, 3 runs (10 atoms, 36 k-points, bands at 33 k-points): 9 to 11 s each on 16 vCPUs (Intel Xeon), summing to 31 s.", "Together these used 29 vCPU-minutes."]}}